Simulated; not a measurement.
{"property": "formation energy and charge levels of a defect in a 2D semiconductor or insulator", "host": "monolayer phosphorene (black phosphorus)", "formula": "P", "defect": "an adatom of Al", "symbol": "Al_ad", "series": ["Adatoms on monolayer phosphorene, with what is put in changing", "Monolayers with Al as an adatom, with the host changing"], "method": "Plane-wave PAW DFT in our DFT code, on a free-standing monolayer that repeats only in its plane, with no symmetry and no vibrations. r²SCAN+rVV10 made 95 rough relaxations in a cell of 48 sites at one k-point, from different sites, remade bonds, random moves and net spins, and from the lowest neutral shapes among 120 relaxations in the learned potential PET-MAD and in another. r²SCAN+rVV10 relaxed the lowest few at each charge in the main cell of 144 sites at Γ, and HSE06, which has no dispersion here, relaxed the lowest few of those, and each charge's shape at the next. r²SCAN+rVV10 also tried HSE06's lowest. rev-vdW-DF2 relaxed only r²SCAN+rVV10's lowest, or failing that HSE06's. Each of these three functionals has its own lattice, which is held. Forces were brought under 0.025 eV/Å. The charges from −2 to +2 were tried. The screened hybrid is a single point on HSE06's structure. It is r²SCAN with a share of exact exchange that follows the sheet's calculated screening, from 7% at short range to 100% at long range. Spin–orbit coupling is only in the values that name it, which are single points with any moment along the normal. Each listed charge's lowest state in the main cell was tested by our DFT code's search for lower electronic states. A charged cell is corrected to a lone defect by our own form of the dielectric-slab correction (after Komsa and others, Phys. Rev. X 4, 031044), with r²SCAN+rVV10's static polarisabilities and the far atoms' potentials.", "lab_check_and_known_error": "This kind missed its lab check for levels, sites and ionisation energies, and passed it for the type of doping. The levels were measured by tunnelling in Mo and W dichalcogenides on substrates, while these sheets are free, and are themselves uncertain by 0.1 to 0.35 eV. With spin–orbit shifts added, HSE06's one-electron levels missed 21 measured depths by 0.30 eV on average (14% of the gap, against a mark of 10%), mostly by being shallower, and ordered 87% of clearly different pairs rightly. Its charge transition levels missed 12 by 0.29 eV (15%), the screened hybrid's by 0.27 (14%), and both ordered only 55% rightly. HSE06 had the measured type of doping in 24 of 26 cases, and the site, shape or spin in 10 of 14, some of them measured on thicker crystals, and two hosts' ionisation energies missed by 3% on average. Before doubtful measurements were set aside those were 25 of 29, 10 of 15 and, for three hosts, 6%. No formation energy was checked against a measurement. In r²SCAN+rVV10, and mostly in Mo and W dichalcogenides, a cell about twice as large moved formation energies and levels by 0.02 eV on average (under 1% of the mean energy or gap), though a shallow carrier's can move by 0.2. In that functional VASP repeated 49 formation energies to 0.02 eV on average (0.7% of their mean size), and 99 levels to under 0.01 eV (0.3% of the gap). In 59 cases from across this kind, a search with three times the starts found an HSE06 state that was over 0.1 eV lower (4% of a typical gap) at 10 of 195 charges, by up to 0.85 eV, though at none in a Mo or W dichalcogenide.", "definitions": "A defect counts as named while its guests stay near their sites and no other atom leaves its own by most of a bond. Other defects of the same atoms, such as swaps, weren't searched in full. Charge transition levels are thermodynamic, between the lowest shapes and spins found at each charge, and include the weakly screened energy of charging a sheet in vacuum. Of the band gaps, only the screened hybrid's and G₀W₀'s have that energy too, so a level just beyond another method's edge (a negative depth) can be inside a free sheet's gap. The screened hybrid's depths can be a few tenths of an eV too large, as its gap is mostly wider than G₀W₀'s and lacks spin–orbit coupling. A substrate or a dielectric would narrow the gap, and make donors and acceptors shallower. A carrier spreads over the cell if its mean weight on the outer half of the atoms is over 60% of that on all. A charge that is only such a carrier isn't counted, and a method that doesn't hold a charge has no value for its levels. A defect that is positive at mid-gap acts as a donor, and one that is negative as an acceptor, while a neutral one may still be a deep trap. There two charges are given where a level lies within 0.1 eV, and a neutral defect's spread carrier counts as given up. The screening length is 2π times the in-plane polarisability. One-electron levels are Kohn–Sham eigenvalues above that method's valence band, aligned by the far atoms with no charge correction. They're among the ten bands on either side of the last filled one, less those that spread over the cell. Without spin or spin–orbit coupling each holds two electrons. HSE06's solid reservoirs have r²SCAN+rVV10's cells, which are scaled to its own minimum unless they hold layers, chains or molecules. In a limit that is rich in one of the host's elements, the monolayer sets the other's, and no further compound is considered. A method in which the monolayer is unstable against its elements has no such limits. Heights count from the bent sheet, and nearest atoms are in Å from the defect's middle, with z along the normal. Moments are Hirshfeld's. A small v is a vacancy.", "notes": ["At the charge +2, r²SCAN+rVV10 didn't hold a further hole at the defect.", "At the charge -2, r²SCAN+rVV10 didn't hold a further electron at the defect."], "host_values": {"lattice_constants_Å": {"HSE06": [3.284, 4.583], "r²SCAN+rVV10": [3.288, 4.587], "rev-vdW-DF2": [3.309, 4.541]}, "bonds_in_HSE06_Å": {"P–P": [2.2, 2.23]}, "band_gap_eV": {"HSE06": 1.6, "screened hybrid": 2.15, "r²SCAN+rVV10": 1.03, "rev-vdW-DF2": 0.78, "r²SCAN+rVV10 with spin–orbit coupling": 1.03, "G₀W₀ from r²SCAN, on HSE06's structure": 2.18}, "valence_band_from_the_vacuum_eV": {"HSE06": -5.46, "screened hybrid": -5.76, "r²SCAN+rVV10": -5.2, "rev-vdW-DF2": -5.16, "r²SCAN+rVV10 with spin–orbit coupling": -5.2}, "static_screening_length_in_r²SCAN+rVV10_Å": 32.4}, "formation_energy_when_neutral_eV": {"caution": "Some of these results are doubtful; see the notes after them.", "from fcc Al": {"HSE06": 1.67, "r²SCAN+rVV10": 1.62, "rev-vdW-DF2": 1.35}, "notes_on_the_results": {"caution": ["In HSE06 the neutral adatom has moved one of the sheet's atoms 1.5 Å off its site, so this isn't a plain adatom's value."]}}, "energy_released_as_the_free_neutral_atom_joins_the_sheet_eV": {"HSE06": 1.76, "r²SCAN+rVV10": 2.12, "rev-vdW-DF2": 1.99}, "charge_with_the_Fermi_level_at_mid_gap": {"HSE06": "+1", "screened hybrid": "+1 or 0", "r²SCAN+rVV10": "+1 or 0", "rev-vdW-DF2": "+1"}, "charges_stable_within_the_gap": {"HSE06": [1, 0, -1], "screened hybrid": [1, 0, -1]}, "charge_transition_levels": [{"transition": "(+1/0)", "caution": "Some of these results are doubtful; see the notes after them.", "from_the_vacuum_eV": {"HSE06": -4.52, "screened hybrid": -4.62, "r²SCAN+rVV10": -4.66, "rev-vdW-DF2": -4.58, "r²SCAN+rVV10 with spin–orbit coupling": -4.66}, "above_the_valence_band_eV": {"HSE06": 0.94, "screened hybrid": 1.14, "r²SCAN+rVV10": 0.54, "rev-vdW-DF2": 0.57, "r²SCAN+rVV10 with spin–orbit coupling": 0.54}, "below_the_conduction_band_eV": {"HSE06": 0.65, "screened hybrid": 1.01, "r²SCAN+rVV10": 0.5, "rev-vdW-DF2": 0.21, "r²SCAN+rVV10 with spin–orbit coupling": 0.5}, "notes_on_the_results": {"caution": ["In HSE06 the neutral adatom has moved one of the sheet's atoms 1.5 Å off its site, so this level may join two forms."]}}, {"transition": "(0/-1)", "caution": "Some of these results are doubtful; see the notes after them.", "from_the_vacuum_eV": {"HSE06": -4.04, "screened hybrid": -4.03, "r²SCAN+rVV10": -4.0, "rev-vdW-DF2": -4.04, "r²SCAN+rVV10 with spin–orbit coupling": -4.0}, "above_the_valence_band_eV": {"HSE06": 1.42, "screened hybrid": 1.73, "r²SCAN+rVV10": 1.2, "rev-vdW-DF2": 1.11, "r²SCAN+rVV10 with spin–orbit coupling": 1.2}, "below_the_conduction_band_eV": {"HSE06": 0.18, "screened hybrid": 0.42, "r²SCAN+rVV10": -0.17, "rev-vdW-DF2": -0.33, "r²SCAN+rVV10 with spin–orbit coupling": -0.17}, "notes_on_the_results": {"caution": ["In HSE06 the neutral adatom has moved one of the sheet's atoms 1.5 Å off its site, so this isn't a plain adatom's value."]}}], "agreement_of_the_methods": "HSE06, r²SCAN+rVV10 and rev-vdW-DF2 agree on the sign of the formation energy from the elements, and span 0.32 eV, or 19% of the largest. HSE06, screened hybrid, r²SCAN+rVV10 and rev-vdW-DF2 agree on its charge at mid-gap, though a level lies close to there. From the vacuum, the 4 functionals' (+1/0) levels span 0.14 eV, or 9% of HSE06's gap. From the vacuum, the 4 functionals' (0/-1) levels span 0.04 eV, or 3% of HSE06's gap.", "states": [{"charge": 1, "method": "HSE06", "net_spin_μB": 0, "structure": "One Al lies 1.81 Å beyond the sheet's outer plane of atoms, in a hollow, with 3 P at 2.62 and 2.73 (×2) Å. The sheet bends by 0.3 Å across the cell.", "Bader_charges_e": ["Al +0.89"], "one_electron_levels_in_the_gap_eV": {"HSE06": ["1.45: empty, 97% on P", "1.54: empty, 94% on P, 6% on Al"], "r²SCAN+rVV10 with spin–orbit coupling": []}, "charge_correction_eV": 0.62, "nearest_atoms": ["Al 0.00 0.00 2.59", "P 0.00 1.82 0.71", "P 1.57 -1.19 0.70", "P -1.57 -1.19 0.70", "P 0.00 -2.72 0.75"], "next_states_found": [{"higher_by_eV": {"HSE06": 0.23}, "net_spin_μB": 0, "structure": "One P lies 1.22 Å outwards and 0.68 Å sideways from a site of P, with 2 P at 2.24 Å and 1 Al at 2.29 Å. From it, that site's other neighbours are 1 P at 3.98 Å. One Al lies 0.11 Å outwards and 1.21 Å sideways from a site of P, with 4 P at 2.29, 2.35 and 2.53 (×2) Å. The sheet bends by 0.5 Å across the cell."}]}, {"charge": 0, "method": "HSE06", "net_spin_μB": 1, "structure": "One P lies 1.19 Å outwards and 0.87 Å sideways from a site of P, with 2 P at 2.22 and 2.24 Å and 1 Al at 2.32 Å. From it, that site's other neighbours are 1 P at 4.00 Å. One Al lies 0.06 Å outwards and 1.16 Å sideways from a site of P, with 4 P at 2.32, 2.35, 2.45 and 2.52 Å. The sheet bends by 0.4 Å across the cell.", "largest_moments_μB": ["P 0.20", "P 0.17", "Al 0.12", "P 0.07"], "Bader_charges_e": ["P -0.61", "Al +1.99"], "one_electron_levels_in_the_gap_eV": {"HSE06": ["0.61: up, filled, 87% on P, 13% on Al", "1.37: down, empty, 91% on P, 9% on Al"], "r²SCAN+rVV10 with spin–orbit coupling": ["0.61: filled", "0.91: empty"]}, "nearest_atoms": ["P 0.25 0.89 2.31", "Al -0.48 -0.90 1.02", "P 2.07 1.71 1.34", "P -1.59 1.79 1.40", "P 0.20 -0.97 -1.23", "P -2.81 -0.11 1.06", "P -1.36 -3.22 0.58", "P -1.48 -2.38 -1.49", "P 3.46 0.00 1.12", "P 1.85 -3.13 0.78", "P -3.01 -0.82 -1.08", "P 1.84 2.32 -0.79", "P -1.36 2.35 -0.75"], "next_states_found": [{"higher_by_eV": {"HSE06": 0.01}, "net_spin_μB": 1, "structure": "One P lies 1.17 Å outwards and 0.78 Å sideways from a site of P, with 2 P at 2.23 Å and 1 Al at 2.31 Å. From it, that site's other neighbours are 1 P at 4.02 Å. One Al lies 1.13 Å sideways from a site of P, with 4 P at 2.31, 2.34 and 2.54 (×2) Å. The sheet bends by 0.3 Å across the cell."}, {"higher_by_eV": {"HSE06": 0.06}, "net_spin_μB": 1, "structure": "One Al lies 1.73 Å beyond the sheet's outer plane of atoms, in a hollow, with 3 P at 2.55 and 2.63 (×2) Å. The sheet bends by 0.2 Å across the cell."}]}, {"charge": -1, "method": "HSE06", "net_spin_μB": 0, "structure": "One P lies 1.20 Å outwards and 0.86 Å sideways from a site of P, with 2 P at 2.21 and 2.30 Å and 1 Al at 2.32 Å. From it, that site's other neighbours are 1 P at 3.99 Å. One Al lies 0.14 Å outwards and 1.15 Å sideways from a site of P, with 4 P at 2.32 (×2), 2.36 and 2.58 Å. Of the host's atoms, these have drawn apart: P–P from 2.20 to 3.02 Å. The sheet bends by 0.5 Å across the cell.", "Bader_charges_e": ["P -0.67", "Al +2.03"], "one_electron_levels_in_the_gap_eV": {"HSE06": ["0.72: filled, 95% on P, 5% on Al"], "r²SCAN+rVV10 with spin–orbit coupling": ["0.63 (×2): filled"]}, "charge_correction_eV": 0.59, "nearest_atoms": ["P 0.25 0.90 2.52", "Al -0.42 -0.94 1.29", "P 2.05 1.73 1.54", "P 0.18 -0.98 -1.00", "P -1.74 1.68 1.68", "P -2.66 -0.36 1.50", "P -1.35 -3.28 0.73", "P -1.52 -2.37 -1.28", "P -1.54 2.28 -0.47", "P 1.74 2.30 -0.59", "P 1.83 -3.18 0.91", "P -2.99 -0.80 -0.65", "P 3.42 0.01 1.28"], "next_states_found": [{"higher_by_eV": {"HSE06": 0.23}, "net_spin_μB": 0, "structure": "One P lies 1.11 Å outwards and 0.87 Å sideways from a site of P, with 2 P at 2.21 Å and 1 Al at 2.33 Å. From it, that site's other neighbours are 1 P at 4.03 Å. One Al lies 0.07 Å inwards and 1.10 Å sideways from a site of P, with 4 P at 2.33 (×2) and 2.53 (×2) Å. The sheet bends by 0.2 Å across the cell."}, {"higher_by_eV": {"HSE06": 0.4}, "net_spin_μB": 0, "structure": "One Al lies 1.67 Å beyond the sheet's outer plane of atoms, in a hollow, with 3 P at 2.47 and 2.54 (×2) Å. Of the host's atoms, these have drawn apart: P–P from 2.20 to 2.90 Å. The sheet bends by 0.1 Å across the cell."}]}], "lowest_neutral_shapes_of_the_search": [{"method": "r²SCAN+rVV10, roughly, in the small cell", "above_the_lowest_eV": 0.0, "net_spin_μB": 1, "structure": "One P lies 1.14 Å outwards and 0.85 Å sideways from a site of P, with 2 P at 2.23 Å and 1 Al at 2.32 Å. From it, that site's other neighbours are 1 P at 4.00 Å. One Al lies 1.11 Å sideways from a site of P, with 4 P at 2.32, 2.34 and 2.53 (×2) Å. The sheet bends by 0.2 Å across the cell."}, {"method": "r²SCAN+rVV10, roughly, in the small cell", "above_the_lowest_eV": 0.01, "net_spin_μB": 1, "structure": "One P lies 1.17 Å outwards and 0.93 Å sideways from a site of P, with 2 P at 2.23 Å and 1 Al at 2.33 Å. From it, that site's other neighbours are 1 P at 3.99 Å. One Al lies 0.06 Å outwards and 1.16 Å sideways from a site of P, with 4 P at 2.33, 2.36, 2.46 and 2.51 Å. The sheet bends by 0.2 Å across the cell."}, {"method": "r²SCAN+rVV10, roughly, in the small cell", "above_the_lowest_eV": 0.1, "net_spin_μB": 1, "structure": "One Al lies 1.69 Å beyond the sheet's outer plane of atoms, in a hollow, with 3 P at 2.52 and 2.59 (×2) Å."}], "run_times": ["r²SCAN+rVV10 single point in our DFT code (48 atoms): 12 s on 4 vCPUs (AMD EPYC).", "r²SCAN+rVV10 rough relaxations of the search, up to eight in turn, in our DFT code, 16 runs (49 atoms): 30 to 1,283 s each on 4 vCPUs (AMD EPYC, Intel Xeon).", "relaxations with a learned potential, and not DFT (49 atoms): 7 s on one shared H100.", "relaxations with the learned potential PET-MAD, and not DFT (49 atoms): 150 s on 16 vCPUs (AMD EPYC).", "r²SCAN+rVV10 single point in our DFT code, 5 runs (144 to 145 atoms): 32 to 64 s each on 16 vCPUs (AMD EPYC).", "r²SCAN+rVV10 relaxation in our DFT code, 12 runs (145 atoms): 85 to 611 s each on 16 vCPUs (AMD EPYC, Intel Xeon).", "HSE06 single point in our DFT code (144 atoms): 13 s on one H200.", "HSE06 relaxation in our DFT code, 10 runs (145 atoms): 12 to 27 s each on one H200.", "HSE06 search for a lower electronic state in our DFT code, 3 runs (145 atoms): 28 to 31 s each on one H200.", "r²SCAN+rVV10 search for a lower electronic state in our DFT code, 5 runs (145 atoms): 147 to 203 s each on 16 vCPUs (AMD EPYC, Intel Xeon).", "screened hybrid single point in our DFT code (144 atoms): 35 s on one H200.", "screened hybrid single point with a search for a lower electronic state in our DFT code, 3 runs (145 atoms): 32 to 85 s each on one H200.", "rev-vdW-DF2 single point in our DFT code (144 atoms): 20 s on 16 vCPUs (AMD EPYC).", "rev-vdW-DF2 relaxation with a search for a lower electronic state in our DFT code, 3 runs (145 atoms): 129 to 248 s each on 16 vCPUs (AMD EPYC).", "r²SCAN+rVV10 spin–orbit single point in our DFT code (144 atoms): 10 s on one H100.", "r²SCAN+rVV10 spin–orbit single point with a search for a lower electronic state in our DFT code, 3 runs (145 atoms): 11 to 28 s each on one H200.", "HSE06 search for a lower electronic state in our DFT code (145 atoms): 837 s on 16 vCPUs (Intel Xeon)."]}